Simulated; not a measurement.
{"formula": "Li2LaPuSe4", "space_group": "P2/m", "property": "electric field gradients and quadrupole couplings", "method": {"name": "r²SCAN+rVV10", "program": "dft", "known_error": "In our tests on 74 crystals, none a known magnet or with a U, 83 quadrupole couplings lay typically 10% from the measured ones, but small ones can be far off, and in four salts with nearly degenerate d orbitals Fe's Mössbauer splittings were mostly 1.6 to 3 times too large."}, "notes": ["The gradients are for atoms at rest. Vzz is the tensor's principal value of largest size. A coupling is the size of eQVzz/h, for the isotope's tabulated quadrupole moment Q (Stone, IAEA, INDC(NDS)-0833, 2021). A site's number counts its element's sites in the structure's order.", "Spin–orbit coupling is left out, which can move the gradients at and beside Pu. In our tests it moved some heavy elements' by next to nothing, and Bi's in Bi₂Se₃ by over half.", "The gradients are those of the magnetic state, whose order, uneven filling of the orbitals or slight distortion can give a site a gradient or an asymmetry that the structure's symmetry forbids. Where it makes a site's atoms differ, the largest is given. An NQR line leaves out the hyperfine field of that order, which would split it.", "The remaining notes are on the crystal's structure and ground state.", "A partly filled 5f shell has several states in r²SCAN, and a calculation can end in one that is up to 0.1 eV per atom above the lowest, with another gap and another ranking of the magnetic orders.", "r²SCAN puts the filled 5f levels of plutonium too high and the empty ones too low, so the real gap may be much wider than r²SCAN's.", "With spin–orbit coupling a gap in r²SCAN+rVV10 is usually too narrow, so it needn't be nearer the real one than the gap without.", "r²SCAN+rVV10 can choose the wrong magnetic order, or give one to a crystal that really has none."], "caution": "The crystal's structure or ground state is in some doubt; see the notes after the results.", "values": {"sites": {"Li1": {"Vzz_1e21_V_per_m2": 0.023, "asymmetry": 0.36, "isotope": "7Li", "quadrupole_coupling_size_MHz": 0.023, "highest_NQR_line_MHz": 0.012}, "Li2": {"Vzz_1e21_V_per_m2": 0.022, "asymmetry": 0.04, "isotope": "7Li", "quadrupole_coupling_size_MHz": 0.022, "highest_NQR_line_MHz": 0.011}, "La": {"Vzz_1e21_V_per_m2": 3.34, "asymmetry": 0.27, "Vzz_axis": "at 61° to its shortest bond (to Se)", "isotope": "139La", "quadrupole_coupling_size_MHz": 16.7, "highest_NQR_line_MHz": 3.54}, "Pu": {"Vzz_1e21_V_per_m2": null}, "Se1": {"Vzz_1e21_V_per_m2": 1.33, "asymmetry": 0.26}, "Se2": {"Vzz_1e21_V_per_m2": -2.5, "asymmetry": 0.48}}}, "structure": {"cell": {"a": 6.87, "b": 4.214, "c": 7.325, "beta": 110.67}, "sites": [["Li", "1a", 0, 0, 0], ["Li", "1f", 0, 0.5, 0.5], ["La", "1e", 0.5, 0.5, 0], ["Pu", "1g", 0.5, 0, 0.5], ["Se", "2m", 0.2386, 0, 0.7407], ["Se", "2n", 0.2423, 0.5, 0.2538]], "relaxed_in": "r²SCAN+rVV10", "starting_structure": "a calculated one from the Alexandria database"}, "ground_state": {"method": "r²SCAN+rVV10", "program": "dft", "energy_above_hull_meV_per_atom": 28, "magnetic_order": "antiferromagnetic", "kind_of_order_is_decided_in_this_method": false}, "notes_on_the_results": {"notes": ["In 10²¹ V/m², Vzz comes out as +8.05 (asymmetry 0.30) at Pu. That isn't given as a value, since the f shell may be partly filled, and this calculation can't be relied on for which of its orbitals are filled.", "The remaining notes are on the crystal's structure and ground state.", "The ground state's moments on plutonium are the spins alone, without the orbital moments that spin–orbit coupling brings. The real moments on plutonium, and their order, may be quite different, or they may vanish.", "The magnetic order is undecided, since the lowest states are too close to rank with confidence.", "The gap depends on the order: in r²SCAN+rVV10 and on the same k-points, another state, with a net moment of 5.0 μB per formula unit, has a gap that is 0.18 eV narrower."]}, "run_times": {"this_property": ["r²SCAN+rVV10 single point with electric field gradients (16 atoms, 100 k-points, spin-polarised): 86 s on 16 vCPUs (Intel Xeon)."]}}